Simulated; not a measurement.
{"formula": "C10H6Cd2Cl4CuN4O4", "space_group": "C2/c", "property": "band gap", "method": {"name": "HSE06, without phonons or spin–orbit coupling", "program": "dft", "known_error": "In our tests on nine magnetic oxides of copper, HSE06's gap was always wider than the measured one, by 1.4 eV on average."}, "notes": ["Excitations within a partly filled d shell can absorb light far below this gap.", "Coordinates of k are in the reciprocal axes of the conventional cell.", "The remaining notes are on the crystal's structure and ground state.", "r²SCAN binds monovalent Cu in oxides too weakly against divalent Cu and the metal, by about 0.1 eV for each Cu atom in our test against measurement. So it makes Cu₂O unstable against CuO and Cu, though the real one is stable. r²SCAN binds monovalent Cu in halides too weakly against divalent Cu and the metal, by 0.3 to 0.5 eV for each Cu atom in our tests against measurement. So it makes the real CuCl, CuBr and CuI unstable, and halides with less Cu too stable.", "r²SCAN+rVV10 can choose the wrong magnetic order, or give one to a crystal that really has none."], "caution": "The crystal's structure or ground state is in some doubt; see the notes after the results.", "structure": {"cell": {"a": 14.924, "b": 9.042, "c": 13.429, "beta": 101.28}, "sites": [["Cu", "4c", 0.25, 0.25, 0], ["Cd", "8f", 0.0544, 0.087, 0.6344], ["C", "8f", 0.1077, 0.3367, 0.467], ["C", "8f", 0.1429, 0.4704, 0.4396], ["C", "8f", 0.1775, 0.3733, 0.6329], ["C", "8f", 0.2123, 0.4942, 0.1063], ["C", "8f", 0.2296, 0.1061, 0.8188], ["O", "8f", 0.203, 0.0622, 0.7301], ["O", "8f", 0.213, 0.2315, 0.8535], ["N", "8f", 0.1246, 0.2897, 0.5631], ["N", "8f", 0.194, 0.4461, 0.0102], ["H", "8f", 0.065, 0.2676, 0.4108], ["H", "8f", 0.1289, 0.488, 0.8625], ["H", "8f", 0.1912, 0.3363, 0.7112], ["Cl", "4e", 0, 0.1095, 0.25], ["Cl", "4e", 0, 0.7119, 0.25], ["Cl", "8f", 0.0909, 0.1171, 0.0116]], "relaxed_in": "r²SCAN+rVV10", "starting_structure": "a measured one from the Crystallography Open Database"}, "values": {"band_gap_eV": 3.27, "gap_type": "indirect, but nearly direct", "valence_top_at": "zone-boundary point k = (0.5, 0.5, 0)", "conduction_bottom_at": "zone-boundary point k = (1, 0, 0)", "least_direct_gap_eV": 3.28, "least_direct_gap_at": "zone-boundary point k = (0.5, 0.5, −0.5)", "sizes_of_the_largest_moments_within_atomic_spheres_μB": {"Cu": 0.75}}, "ground_state": {"method": "r²SCAN+rVV10", "program": "dft", "energy_above_hull_meV_per_atom": 202, "band_gap_eV": 1.56, "magnetic_order": "antiferromagnetic", "kind_of_order_is_decided_in_this_method": false}, "notes_on_the_results": {"notes": ["The remaining notes are on the crystal's structure and ground state.", "The magnetic order is undecided, since the lowest states are too close to rank with confidence. The spins lie 8.1 Å or more apart and hardly couple, so they would be paramagnetic at all but the lowest temperatures."]}, "run_times": {"this_property": ["HSE06 single point with band energies (62 atoms, 9 k-points, bands at 6 k-points, spin-polarised): 3.0 min on 32 vCPUs (Intel Xeon)."]}}